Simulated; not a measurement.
{"formula": "La4Au2O", "space_group": "Cmce", "property": "electric field gradients and quadrupole couplings", "method": {"name": "r²SCAN", "program": "dft", "known_error": "These runs use's own PAW data, which differ from the ground state's."}, "notes": ["The gradients are for atoms at rest. Vzz is the tensor's principal value of largest size. A coupling is the size of eQVzz/h, for the isotope's tabulated quadrupole moment Q (Stone, IAEA, INDC(NDS)-0833, 2021). A site's number counts its element's sites in the structure's order.", "Spin–orbit coupling is left out, which can move the gradients at and beside Au. In our tests it moved some heavy elements' by next to nothing, and Bi's in Bi₂Se₃ by over half."], "caution": "Some of these results are doubtful; see the notes after them.", "values": {"sites": {"La1": {"Vzz_1e21_V_per_m2": -10.3, "asymmetry": 0.16, "isotope": "139La", "quadrupole_coupling_size_MHz": 51.2, "highest_NQR_line_MHz": 10.9}, "La2": {"Vzz_1e21_V_per_m2": 5.29, "asymmetry": 0.57, "isotope": "139La", "quadrupole_coupling_size_MHz": 26.3, "highest_NQR_line_MHz": 5.46}, "Au": {"Vzz_1e21_V_per_m2": 31.4, "asymmetry": 0.63, "Vzz_axis": "at 19° to its shortest bond (to La)", "isotope": "197Au", "quadrupole_coupling_size_MHz": 415, "highest_NQR_line_MHz": 221}, "O": {"Vzz_1e21_V_per_m2": 2.75, "asymmetry": 0.02, "isotope": "17O", "quadrupole_coupling_size_MHz": 1.7, "highest_NQR_line_MHz": 0.51}}}, "structure": {"cell": {"a": 7.085, "b": 15.109, "c": 7.124}, "sites": [["La", "8e", 0.25, 0.0167, 0.25], ["La", "8f", 0, 0.1824, 0.9504], ["Au", "8f", 0, 0.1268, 0.5236], ["O", "4a", 0, 0, 0]], "relaxed_in": "r²SCAN", "starting_structure": "a calculated one from the Alexandria database"}, "ground_state": {"method": "r²SCAN", "program": "dft", "energy_above_hull_meV_per_atom": 38, "magnetic_order": "none"}, "notes_on_the_results": {"notes": ["By Löwdin's projections in the DFT code, Au's d orbitals hold 9.52 electrons, and dxy + dx²−y² − (dxz + dyz)/2 − dz² is +0.03, with z along the axis of Vzz. These counts move charge from anions to cations, so they compare only between sites with like neighbours, and to about 0.03 electron. A positive imbalance makes Vzz more positive, but uneven p orbitals, which aren't counted, often outweigh it.", "The gradient at Au is less sure than the known error says. Those of linear gold(I) were 11 to 38% too small, and those of square-planar gold(III) up to 1.9 mm/s off, most of all where the measured one is near zero.", "At La1, La2 and O, a coarser mesh of k-points may change the gradient by up to a quarter, or by 0.04 × 10²¹ V/m² where it is small."]}, "run_times": {"this_property": ["r²SCAN single point with electric field gradients (14 atoms, 640 k-points): 3.7 min on 4 vCPUs (Intel Xeon).", "r²SCAN single point with electric field gradients on a coarser k-mesh as a check (14 atoms, 300 k-points): 68 s on 4 vCPUs (Intel Xeon).", "r²SCAN single point (14 atoms, 300 k-points): 28 s on 16 vCPUs (AMD EPYC).", "Together these used 27 vCPU-minutes."]}}